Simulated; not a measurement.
{"formula": "Si2Se", "space_group": "Cmcm", "property": "Seebeck coefficient against doping and temperature", "of": {"carriers": "electrons"}, "method": {"name": "Boltzmann equation at a constant relaxation time, on HSE06's bands with spin–orbit coupling, as our own script fitted them to its levels and r²SCAN's", "program": "The DFT code and BoltzTraP2 26.3.1", "known_error": "In our tests on five undoped semimetals at 300 K, it had the wrong sign in two, and missed the measured coefficients by 8 to 79 μV/K, while it gave another, Fe₂VAl, a false gap of about 1 eV. In later tests with the DFT code on ScAs and WSi₂, whose bands overlap by over 1 eV, it had the right signs, and missed their small coefficients by up to 7 μV/K. In our tests on 16 doped crystals with gaps under 1 eV in r²SCAN, it missed 66 measured coefficients by 20 μV/K in the median, and nine in ten by under 70. Our checks add no k-points between the lines that a note describes, so a value can occasionally be off by several times what they show, above all where many bands cross near an edge, as in a supercell."}, "notes": ["Each mass is that of one parabolic band with as many electrons and the same conductivity or Seebeck coefficient. Those are of the electrons alone, and count the undoped crystal's own among them.", "While one sign of carrier conducts, the coefficient depends on how the relaxation time changes with energy, and not on its length. The second set of values has scattering in proportion to the density of states, which in doped crystals missed measurements by more, nearly always falling short, and sometimes had the wrong sign.", "Doping only moves the Fermi level in the static crystal's bands, which is crude at 10²¹ per cm³. Phonon drag and polarons are left out, and whether the crystal can be so doped or so heated isn't calculated."], "caution": "Some of these results are doubtful; see the notes after them.", "values": {"net_doping_per_cm3": [1e+18, 1e+19, 1e+20, 1e+21], "seebeck_coefficient_microvolt_per_K": {"300 K": [-454, -257, -77, null], "600 K": [-432, -321, -130, null], "900 K": [-107, -311, -171, -80]}, "seebeck_coefficient_with_scattering_by_density_of_states_microvolt_per_K": {"300 K": [-438, -244, -70, null], "600 K": [-398, -308, -118, null], "900 K": [-89, -288, -146, 26]}, "seebeck_coefficient_by_axis_microvolt_per_K": {"a": {"300 K": [-455, -258, -78, null], "600 K": [-440, -323, -132, null], "900 K": [-129, -317, -172, -64]}, "b": {"300 K": [null, null, null, null], "600 K": [540, null, null, null], "900 K": [458, null, null, null]}, "c": {"300 K": [-449, -252, -71, null], "600 K": [-482, -313, -121, null], "900 K": [-305, -336, -167, -121]}}, "conductivity_over_relaxation_time_1e18_per_ohm_m_s": {"300 K": [0.089, 0.89, 8.6, null], "600 K": [0.1, 0.86, 8.4, null], "900 K": [0.42, 0.93, 8.1, 59]}, "conductivity_over_relaxation_time_by_axis_1e18_per_ohm_m_s": {"a": {"300 K": [0.21, 2.1, 20, null], "600 K": [0.24, 2.0, 20, null], "900 K": [0.98, 2.2, 20, 130]}, "b": {"300 K": [null, null, null, null], "600 K": [0.005, null, null, null], "900 K": [0.1, null, null, null]}, "c": {"300 K": [0.058, 0.57, 5.2, null], "600 K": [0.059, 0.53, 4.9, null], "900 K": [0.19, 0.53, 4.6, 40]}}, "undoped_seebeck_coefficient_microvolt_per_K": {"300 K": -35, "600 K": -36, "900 K": -37}, "undoped_seebeck_coefficient_with_scattering_by_density_of_states_microvolt_per_K": {"300 K": 241, "600 K": 35, "900 K": -25}, "undoped_seebeck_coefficient_by_axis_microvolt_per_K": {"a": {"300 K": -67, "600 K": -63, "900 K": -60}, "b": {"300 K": 966, "600 K": 584, "900 K": 447}, "c": {"300 K": -673, "600 K": -372, "900 K": -267}}, "undoped_conductivity_over_relaxation_time_1e18_per_ohm_m_s": {"300 K": 0.00016, "600 K": 0.05, "900 K": 0.41}, "undoped_conductivity_over_relaxation_time_by_axis_1e18_per_ohm_m_s": {"a": {"300 K": 0.00037, "600 K": 0.11, "900 K": 0.94}, "b": {"300 K": 5.4e-05, "600 K": 0.016, "900 K": 0.12}, "c": {"300 K": 6.5e-05, "600 K": 0.02, "900 K": 0.17}}, "undoped_carriers_of_each_sign_per_cm3": {"300 K": 930000000000000.0, "600 K": 3e+17, "900 K": 2.6e+18}, "fermi_level_above_the_conduction_band_bottom_eV": {"300 K": [-0.08, -0.01, 0.1, null], "600 K": [-0.2, -0.08, 0.09, null], "900 K": [-0.25, -0.15, 0.06, 0.49]}, "conductivity_mass_in_electron_masses": {"300 K": [0.32, 0.32, 0.33, null], "600 K": [0.33, 0.33, 0.34, null], "900 K": [0.34, 0.34, 0.35, 0.48]}, "seebeck_mass_in_electron_masses": {"300 K": [0.73, 0.72, 0.57, null], "600 K": [0.61, 0.6, 0.54, null], "900 K": [0.56, 0.56, 0.54, 0.93]}, "highest_power_factor_over_relaxation_time_1e10_W_per_m_K2_s": {"300 K": 7.2, "600 K": 19, "900 K": 38}, "doping_at_that_power_factor_per_cm3": {"300 K": 3e+19, "600 K": 9e+20, "900 K": 1e+21}, "seebeck_coefficient_at_that_power_factor_microvolt_per_K": {"300 K": -164, "600 K": -57, "900 K": -80}, "with_a_coefficient_of_at_least_100_microvolt_per_K": {"highest_power_factor_over_relaxation_time_1e10_W_per_m_K2_s": {"600 K": 15, "900 K": 24}, "doping_at_that_power_factor_per_cm3": {"600 K": 7e+19, "900 K": 1e+20}, "seebeck_coefficient_at_that_power_factor_microvolt_per_K": {"600 K": -163, "900 K": -154}}, "gap_of_these_bands_eV": 0.5}, "structure": {"cell": {"a": 3.909, "b": 19.45, "c": 3.606}, "sites": [["Si", "4c", 0, 0.0371, 0.25], ["Si", "4c", 0, 0.6048, 0.25], ["Se", "4c", 0, 0.3201, 0.25]], "relaxed_in": "r²SCAN+rVV10", "starting_structure": "a calculated one from the Alexandria database"}, "ground_state": {"method": "r²SCAN+rVV10", "program": "dft", "energy_above_hull_meV_per_atom": 53, "magnetic_order": "none"}, "notes_on_the_results": {"notes": ["The bands are r²SCAN's, corrected by a fit to HSE06's own levels at 64 k-points. Near the edges the fit misses a point that is left out of it by about 1 meV, on average.", "The bands have a gap of 0.50 eV, against a gap of 0.07 eV in r²SCAN with spin–orbit coupling.", "Within 0.3 eV of their bottom, the conduction bands have minima at the zone-boundary point k = (0, 1, 0) (one valley). Here k is in the reciprocal axes of the conventional cell. Valleys with a barrier of under 15 meV between them count as one. Where two bands cross, the interpolation can make the crossing look like a valley.", "The sums count the calculated bands' states within 1.2 eV of the band edges, with BoltzTraP2's limit on the Fermi function's argument (fd._FD_XMAX) set to 60. For the second set, our script finds the mean squared velocity at each energy in bins of 0.005 meV, on up to eight randomly shifted k-meshes.", "BoltzTraP2 interpolated the bands from 851 k-points that symmetry leaves distinct, and misses further points near the edges by about 1 meV. The crystal's lattice planes lie up to 9.7 Å apart, so each k-point near a band edge was put on a line of 16 across the zone, at right angles to those planes. As a check, the sums were repeated with lines of half as many, and with a Fourier series that is smoother from one line to the next, each time with other random shifts. That changes the given tables of Seebeck coefficients and conductivities by 3% or less, with a coefficient's size taken as at least 86 μV/K and at most 500. Any that it changes by over 5%, or doesn't give, is null, as is an axis's coefficient wherever its conductivity is. So is any mass or power factor that rests on one, or itself changes by over 10%, or whose best doping isn't settled. The values along an axis are null wherever it conducts under 2% as well as the best, since the fit's errors of a few meV can exceed the bands' own dispersion along it.", "If the real crystal has a gap, even HSE06 may leave it too narrow or closed, since the structure was relaxed without one, which can move the bonds that set it.", "The undoped crystal's own electrons and holes change the coefficient by 10 μV/K or more up to 10¹⁸ per cm³ at 600 K and up to 10¹⁹ at 900 K, and the second set's often at heavier doping and lower temperature too. Those values hang on the gap, and on giving electrons and holes the same relaxation time.", "The undoped values hang on the gap, and the coefficient above all on the assumption that electrons and holes have the same relaxation time. At 300 and 600 K the two sets disagree even in its sign, so the bands alone don't settle it. At 300 K they hold only for a perfect crystal, since a real one's defects can outnumber so few carriers.", "A Seebeck coefficient is also null where the Fermi level would lie over 0.5 eV beyond the gap, which wasn't calculated.", "The values without an axis are for grains of all orientations side by side. It can conduct under 5% as well along b as it does at best, so the coefficient there is of little use, and a few carriers of the other sign can set it.", "The highest power factor is sought among the dopings of 10¹⁷ to 10²¹ per cm³ that give the coefficient the carriers' own sign, and leave the Fermi level within 0.5 eV of the gap. At 600 and 900 K it is still rising at one of those limits. At 600 and 900 K its coefficient is under 100 μV/K in size, so the carriers' own conduction of heat would leave a poor thermoelectric.", "The remaining notes are on the crystal's structure and ground state.", "The ground state's bands, in r²SCAN+rVV10, touch or overlap only slightly, and that functional can close a real gap."]}, "run_times": {"this_property": ["r²SCAN single point, 2 runs (6 atoms): 5 s (80 k-points) and 9 s (640 k-points) on 4 vCPUs (AMD EPYC).", "r²SCAN single point with band energies (6 atoms, 320 k-points, bands at 288 k-points): 5 s on 16 vCPUs (AMD EPYC).", "r²SCAN single point with band energies (6 atoms, 320 k-points, bands at 4 k-points): 6 s on 4 vCPUs (AMD EPYC).", "r²SCAN+SOC single point with band energies, 7 runs (6 atoms, 432 k-points): from 8 s (bands at 16 k-points) to 18 s (bands at 154 k-points) on 16 vCPUs, summing to 95 s.", "Gaussian-process model of a hybrid's correction to the bands, 3 runs: 1 to 2 s each on 4 vCPUs (AMD EPYC), summing to 4 s.", "HSE06+SOC single point with band energies, 2 runs (6 atoms, 60 k-points, light settings): 38 s (bands at 20 k-points) and 47 s (bands at 26 k-points) on 16 vCPUs (AMD EPYC).", "r²SCAN+SOC single point with band energies, 2 runs (6 atoms, 432 k-points, bands at 201 k-points): 16 s each on 16 vCPUs (Intel Xeon).", "BoltzTraP2, band interpolation and Boltzmann transport, 3 runs (6 atoms, 5 bands): from 26 s to 47 s (both of those: 851 irreducible k-points) on 4 vCPUs (AMD EPYC), summing to 1.7 min.", "BoltzTraP2, band interpolation and search for valleys (6 atoms, 5 bands, 455 irreducible k-points): 20 s on 4 vCPUs (AMD EPYC).", "Together these used 68 vCPU-minutes."]}}